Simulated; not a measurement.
{"material": "amorphous Si₉₃Mg₇ oxynitride with 40% N", "nominal_atomic_percent": {"Mg": 2.68, "N": 24.66, "O": 37.0, "Si": 35.65}, "how_its_cells_were_made": "The learned potential PET-MAD-S 1.6 cooled 6 melts of about 100 atoms (starting temperature 3900 to 4200 K) at 87 to 92 K/ps, with its pressure corrected to DFT's, to 45% of their starting temperature, and then to 300 K in a few ps. VASP, in r²SCAN+rVV10 without spin, then relaxed each glass's atoms and volume at 0 K. Springs kept the hot anions from pairing. So fast a quench leaves more disorder than a real glass has, and the composition may really crystallise or unmix.", "cell": "Number 3 of 6. One cell's values scatter about the glass's.", "atoms_in_the_cell": {"Mg": 3, "N": 26, "O": 38, "Si": 37}, "structure": {"method": "A learned potential's quench, last relaxed in r²SCAN+rVV10 by our DFT code.", "cubic_cell_side_angstrom": 11.187, "positions_angstrom": {"Mg": [[9.87, 0.12, 0.61], [6.08, 7.74, 0.5], [4.76, 4.94, 0.44]], "N": [[5.47, 2.52, 4.41], [5.46, 10.87, 4.31], [7.18, 8.1, 2.14], [5.75, 3.71, 1.7], [10.48, 3.34, 1.03], [6.65, 0.55, 6.35], [5.16, 7.67, 4.01], [2.95, 6.78, 3.79], [10.34, 0.96, 2.38], [4.91, 1.02, 2.06], [4.18, 1.03, 6.59], [11.16, 3.46, 9.71], [3.04, 5.76, 10.84], [1.12, 5.78, 5.8], [2.06, 4.62, 8.2], [1.38, 1.66, 8.68], [9.2, 1.47, 10.27], [7.88, 7.45, 7.28], [2.96, 0.77, 4.05], [8.81, 6.28, 9.69], [10.14, 8.12, 2.68], [7.46, 9.05, 4.92], [10.32, 6.15, 0.8], [8.36, 4.1, 0.08], [8.43, 4.52, 2.59], [7.82, 6.64, 4.49]], "O": [[6.36, 5.9, 11.05], [2.58, 3.19, 10.52], [0.97, 8.25, 4.41], [6.44, 11.19, 11.09], [1.43, 7.51, 1.33], [2.26, 2.65, 5.39], [10.34, 0.25, 7.89], [10.34, 10.28, 4.3], [3.65, 6.37, 6.4], [1.0, 2.74, 3.04], [10.35, 10.34, 10.25], [5.06, 5.1, 4.6], [1.26, 9.91, 8.53], [4.05, 7.54, 1.3], [5.47, 3.9, 6.86], [11.16, 3.48, 6.8], [9.05, 8.36, 0.23], [5.83, 2.03, 8.61], [7.53, 1.86, 1.53], [2.41, 8.39, 10.34], [1.81, 7.37, 7.98], [0.45, 5.96, 3.18], [8.13, 0.41, 4.16], [3.6, 9.59, 2.72], [3.42, 3.23, 2.86], [1.45, 0.26, 6.45], [9.87, 4.86, 4.89], [0.97, 1.49, 0.51], [6.36, 8.75, 10.18], [9.92, 8.0, 5.53], [7.99, 10.62, 8.97], [7.08, 4.41, 8.9], [4.57, 4.25, 9.38], [11.09, 7.71, 9.72], [10.12, 5.7, 7.42], [7.47, 4.07, 5.14], [5.4, 10.69, 8.69], [8.75, 10.27, 2.01]], "Si": [[2.68, 1.08, 5.8], [8.91, 6.52, 8.04], [9.58, 4.71, 1.3], [9.47, 0.09, 9.3], [1.24, 2.3, 10.31], [7.55, 5.25, 10.21], [2.2, 6.03, 7.14], [2.37, 2.39, 3.77], [0.79, 3.32, 8.18], [2.95, 4.56, 9.69], [5.72, 3.63, 8.42], [5.53, 0.72, 7.66], [5.88, 3.91, 5.3], [6.29, 0.92, 1.14], [7.06, 10.68, 5.01], [8.39, 5.06, 4.25], [3.87, 7.99, 2.93], [9.88, 7.19, 10.66], [6.6, 10.2, 9.69], [8.73, 8.63, 1.8], [10.61, 8.71, 4.25], [6.84, 7.86, 3.76], [9.43, 11.18, 3.29], [0.13, 2.13, 1.84], [1.36, 6.66, 4.34], [8.31, 7.79, 5.72], [5.34, 1.08, 5.31], [4.25, 6.46, 4.87], [7.41, 3.54, 1.57], [0.04, 6.98, 1.99], [9.79, 2.94, 10.63], [1.31, 8.41, 9.14], [10.84, 4.94, 6.15], [0.79, 0.18, 7.95], [4.18, 11.03, 3.24], [4.94, 2.69, 2.77], [2.68, 7.24, 0.28]]}}, "density": {"method": "The volume that VASP's r²SCAN+rVV10 gave after the learned potential's quench.", "known_error": "It was 4% from the measured density (root mean square) in 45 oxide glasses and dense films.", "g_per_cm3": 2.47}, "thermal_conductivity": {"method": "Calculated by the harmonic theory of Allen and Feldman, in r²SCAN+rVV10 without spin, by our plane-wave PAW DFT code. That relaxed the cell's atoms again at its volume, to 0.003 eV/Å, and found its force constants by perturbation theory, at 500 eV and Γ. They were interpolated to 4×4×4 wavevectors, with the long-ranged forces of the Born charges. A mode's diffusivity sums its couplings to the others by the heat flux, and we gave that sum's delta function a Gaussian's standard deviation of 1.6 meV, which is four spacings of the lower half of the modes. The modes have Bose–Einstein statistics, and the structure is frozen at every temperature. Anharmonicity, the long free paths of sound waves, any electrons' heat and a film's interfaces are left out.", "known_error": "It usually reads low, and it failed its check on films. For about 55 bulk oxide glasses at room temperature, it gave a median 0.8 of the measured value, and 0.65 to 1.1 for eight in ten. About a quarter of those were measured as diffusivities, which we multiplied by our own heat capacities. For 19 oxide and nitride films the median was 0.8 too, but that range was 0.5 to 1.6, and it predicted the changes between one laboratory's films no better than assuming none. In–Zn and In–Ga–Zn oxides read 0.45 to 0.75, and no oxide of Hf or Zr could be checked. Other temperatures are nearly unchecked, and the cold values can be much lower still, as Si₃N₄'s was at 100 K.", "at_300_k_w_per_m_k": 0.96, "along_x_y_and_z_at_300_k_w_per_m_k": [0.949, 0.866, 1.07], "by_temperature_w_per_m_k": {"100 K": 0.413, "150 K": 0.618, "200 K": 0.768, "250 K": 0.878, "300 K": 0.96, "400 K": 1.07, "500 K": 1.14, "600 K": 1.19}}, "dielectric_response": {"method": "Perturbation theory in r²SCAN+rVV10 by our DFT code, on a shifted 2×2×2 mesh, with the ions' part from the harmonic modes at Γ. One soft mode can dominate that part in a cell.", "known_error": "These weren't themselves checked against measurements. In 356 oxide cells both constants were a median 2% above those of a method in VASP, whose static constant erred by about 25% against measured oxides. That one was 1.6 to 1.8 times too high for five of nine films with much La or Zr, and only 0.4 to 0.6 of the four highest measured constants, those of Nb₂O₅, SrTa₂O₆, LaLuO₃ and a bismuth borate.", "electronic_dielectric_constant": 2.76, "static_dielectric_constant": 5.33, "mean_born_charges_e": {"Mg": 1.94, "N": -2.08, "O": -1.77, "Si": 3.12}}, "run_times": ["r²SCAN+rVV10 relaxation, perturbation theory with a field and Allen–Feldman sums in our DFT code (104 atoms): 446 s on 16 vCPUs (AMD EPYC)."]}